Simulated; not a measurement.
{"formula": "ScCrSi", "space_group": "Pnma", "property": "relaxed structure and formation energy", "method": {"name": "r²SCAN", "program": "dft", "known_error": "On magnetic metals in our tests, it missed measured formation enthalpies by 0.08 eV per atom and volumes by 2% on average. Its competing phases and elements may have used any of our builds. Put on one zero, their energies agreed within 0.13 meV per atom in nine of ten, but about one magnetic run in fifty ended in another state."}, "notes": ["A learned potential took the relaxation's first steps, and DFT finished it. No distortion of lower symmetry was looked for, except any that an order of spins or orbitals brings, so the crystal may be unstable against one.", "The hull is built from a list of measured and predicted phases of these elements, in the same method. Most of those were relaxed by a learned potential and then loosely by DFT, which in a few left the potential's cell as it was.", "In our tests the cohesive energies of 22 transition metals missed by 0.4 eV per atom on average, and a compound carries its elements' errors in proportion.", "The states at the Fermi level are averaged over about 0.1 eV.", "r²SCAN puts the magnetic metals Cr, Fe and Co too low in energy beside many of their compounds, so one that has been made can seem unstable, most of all where that element is among its competing phases. In our tests, the formation energies of CoSb, Co₂P, Zr₂Co, HfCo₂, FeGe, FeSi and Cr₃Si lay about 0.1 to 0.2 eV per atom above measured ones, but those of Pt's alloys with Cr or Fe (CrPt₃, FePt, FePt₃ and Fe₃Pt) lay about as far below.", "r²SCAN can give a metal moments that are too large, or that the real one lacks, and can choose the wrong order.", "r²SCAN's large moments on Cr made several metals' volumes over 5% too large in our tests."], "values": {"formation_energy_eV_per_atom": -0.567, "energy_above_hull_meV_per_atom": 20, "cohesive_energy_eV_per_atom": 4.63, "band_gap_eV": 0.0, "states_at_fermi_level_per_eV_per_atom": 0.33, "unenhanced_sommerfeld_coefficient_mJ_per_K2_per_mol_of_atoms": 0.78, "density_g_per_cm3": 4.07, "volume_Å3_per_atom": 17.02, "magnetic_order": "antiferromagnetic", "kind_of_order_is_decided_in_this_method": true, "net_moment_μB_per_formula_unit": 0.0, "dimensions_of_bonding": 3, "is_polar": false, "nearest_neighbours_Å": {"Cr–Si": 2.55, "Sc–Si": 2.8}, "neighbours": {"Sc": "5 Si (2 at 2.80, 2 at 2.82 and 1 at 2.83 Å), 6 Cr at 2.99 to 3.30 Å and 4 Sc (2 at 3.44 and 2 at 3.53 Å)", "Cr": "4 Si (3 at 2.55 and 1 at 2.60 Å), 2 Cr at 2.73 Å and 6 Sc at 2.99 to 3.30 Å [distorted cuboctahedron]", "Si": "4 Cr (3 at 2.55 and 1 at 2.60 Å) and 5 Sc (2 at 2.80, 2 at 2.82 and 1 at 2.83 Å)"}, "shortest_distances_of_other_pairs_Å": {"Si–Si": 3.84}, "lowest_mixture_of_other_formulas": [{"formula": "ScSi", "space_group": "Cmcm", "share_of_atoms": 0.667, "formation_energy_eV_per_atom": -0.87, "structure_is_from": "the Materials Project"}, {"formula": "Cr", "share_of_atoms": 0.333}], "energy_above_that_mixture_meV_per_atom": 13}, "structure": {"cell": {"a": 6.71, "b": 3.908, "c": 7.79}, "sites": [["Sc", "4c", 0.0356, 0.25, 0.1795], ["Cr", "4c", 0.1269, 0.25, 0.5556], ["Si", "4c", 0.2567, 0.25, 0.8704]], "relaxed_in": "r²SCAN", "before_relaxation": {"source": "a calculated one from the Alexandria database", "space_group": "Pnma", "cell": {"a": 6.804, "b": 3.484, "c": 7.863}, "sites": [["Sc", "4c", 0.0442, 0.25, 0.1666], ["Cr", "4c", 0.1144, 0.25, 0.5522], ["Si", "4c", 0.2594, 0.25, 0.8636]]}}, "notes_on_the_results": {"notes": ["The formation energy is relative to hcp Sc (ferromagnetic in r²SCAN, unlike the real metal; the moments lower that metal by about 40 meV per Sc atom), antiferromagnetic bcc Cr and diamond Si.", "The crystal lies 20 meV per atom above another structure of this formula, one from our own calculations in space group P4/nmm. That structure has a formation energy of −0.587 eV per atom and 17.1 Å³ per atom, and is listed with 6 atoms in its primitive cell. On its own mesh of k-points, that structure's gap is zero in r²SCAN."]}, "run_times": {"relaxation_and_ground_state": ["The learned potential PET-OMat, first guess at the structure, which DFT may not use (12 atoms): 9 s on 4 vCPUs (Intel Xeon).", "r²SCAN single point, 5 runs (12 atoms): from 18 s (256 k-points, light settings) to 32 s (480 k-points) on 4 vCPUs (Intel Xeon), summing to 1.9 min.", "r²SCAN single point, 33 runs (spin-polarised): from 8 s (12 atoms, 216 k-points, light settings) to 91 s (24 atoms, 144 k-points, light settings) on 16 vCPUs, summing to 18 min.", "r²SCAN relaxation, 12 runs: from 17 s (12 atoms, 200 k-points, spin-polarised, 3 steps) to 1.7 min (24 atoms, 108 k-points, spin-polarised, 9 steps) on 16 vCPUs, summing to 9.6 min.", "r²SCAN single point with band energies (12 atoms, 450 k-points, bands at 210 k-points, spin-polarised): 49 s on 16 vCPUs (Intel Xeon).", "Together these used 7.6 vCPU-hours."]}}